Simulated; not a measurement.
{"formula": "AgV4S8", "space_group": "F-43m", "property": "Bader charges", "method": {"name": "r²SCAN, with Bader's analysis of the density", "program": "our DFT code", "known_error": "In our tests on over 100 crystals, our DFT code's and VASP's mean charges of an element differed by 0.01 e in the median, and by about 0.3 e at most, in perchlorates, where our DFT code's match a calculation with all the electrons."}, "notes": ["Sites are numbered by element in the order of the structure's list, and are given only where an element's atoms differ by 0.05 e or more.", "A Bader charge is not an oxidation state: in a salt it's usually smaller, and in an alloy it also counts how the atoms share the space.", "Our own script averages the atoms' charges, and gives any maximum of the density on a bond between two like atoms of a non-metal or metalloid to those atoms.", "Electrons between the atoms, as in an electride, count as an atom's unless the density has a maximum there.", "The remaining notes are on the crystal's structure and ground state.", "Without a U, r²SCAN can turn an insulating sulfide or selenide with moments into a metal, as r²SCAN did GaV₄S₈ in our tests, though most such metals had no gap in HSE06 either.", "r²SCAN can give a metal moments that are too large, or that the real one lacks, and can choose the wrong order."], "values": {"mean_charges_e": {"Ag": 0.49, "V": 1.57, "S": -0.84}, "charges_of_unlike_sites_e": {"S1": -0.82, "S2": -0.87}, "mean_basin_volumes_Å3": {"Ag": 19.5, "V": 9.2, "S": 22.8}}, "structure": {"cell": {"a": 9.852}, "sites": [["Ag", "4a", 0, 0, 0], ["V", "16e", 0.388, 0.388, 0.388], ["S", "16e", 0.1404, 0.1404, 0.1404], ["S", "16e", 0.6246, 0.6246, 0.6246]], "relaxed_in": "r²SCAN", "starting_structure": "a calculated one from the Alexandria database"}, "ground_state": {"method": "r²SCAN", "program": "our DFT code", "energy_above_hull_meV_per_atom": 32, "magnetic_order": "ferromagnetic"}, "notes_on_the_results": {"notes": ["The remaining notes are on the crystal's structure and ground state.", "Another structure of this formula, one from Alexandria in space group C2/m, lies 20 meV per atom below the crystal.", "The ground state's Fermi level lies about 0.2 eV below a gap of about 0.3 eV, with 1 hole between them for every 13 atoms."]}, "run_times": {"this_property": ["Our DFT code, r²SCAN single point with Bader charges (13 atoms, 8×8×8 k-mesh, spin-polarised): 13 s on 16 vCPUs (AMD EPYC)."]}}